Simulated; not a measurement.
{"formula": "Ru2HfIn", "space_group": "P4/mmm", "property": "optical response and colour of a metal", "method": {"name": "r²SCAN", "program": "dft", "known_error": "In our tests on 21 metals, its reflectance near 633 nm missed the measured one by 4 percentage points in the median, but by 19 to 28 in copper, TiN and AuAl₂, and in an earlier test by 38 in VN."}, "notes": ["The spectrum is that of independent particles, without local fields or spin–orbit coupling. The free electrons' damping isn't calculated, but taken as 0.1 eV. The transitions between bands are smeared by 0.1 eV, and their lifetimes, which would smooth peaks and dips, are left out.", "A reflectance is a flat surface's at normal incidence, and the colour is that of its mirror reflection in daylight. They and ε are means over polarisations. The film is free-standing and has that mean ε, and the sunlight is AM1.5G. The sphere is far smaller than the wavelength, and a value for a range is a mean over photon energy. The dip is the lowest clear local minimum from 390 to 750 nm, and its place is only rough.", "The lowest plasmon is taken as the first energy at which ε₁ rises through zero with an ε₂ under 2, or under 5 if that zero is sharp. The strongest peak of energy loss can lie far higher. Over 8 eV ε₁ often grazes zero, so the plasmon can be many eV wide, and another zero could have counted. Its energy hasn't been tested against measurement."], "values": {"unscreened_plasma_energy_of_free_electrons_eV": 4.44, "least_unscreened_plasma_energy_over_polarisations_eV": 3.71, "polarisation_of_plasmon_and_onset": "across c", "lowest_plasmon_eV": 13.16, "interband_onset_eV": null, "reflectance_percent": {"450 nm": 45, "550 nm": 49, "633 nm": 46, "650 nm": 45}, "permittivity_at_633_nm": {"ε1": 14, "ε2": 16}, "dip_in_reflectance": {"wavelength_nm": 430, "reflectance_percent": 44}, "interband_ε2": {"0.5 eV": 30, "0.75 eV": 15, "1 eV": 8.7, "1.25 eV": 9.0, "1.5 eV": 13, "2 eV": 17, "3 eV": 17, "5 eV": 11}, "colour_CIELAB": {"L*": 75, "a*": -3, "b*": 2, "C*": 4}, "sunlight_absorbed_by_an_opaque_piece_percent": 51, "daylight_through_a_10_nm_film_percent": 23, "width_of_hyperbolic_range_eV": 0.0, "absorption_of_a_small_sphere_in_water_um2_per_um3": {"400 to 700 nm": 9.5, "700 to 1350 nm": 7.3}, "mean_interband_ε2_from_800_to_2500_nm": 13}, "structure": {"cell": {"a": 3.23, "c": 6.375}, "sites": [["Ru", "2g", 0, 0, 0.2469], ["Hf", "1c", 0.5, 0.5, 0], ["In", "1d", 0.5, 0.5, 0.5]], "relaxed_in": "r²SCAN", "starting_structure": "a calculated one from the Alexandria database"}, "ground_state": {"method": "r²SCAN", "program": "dft", "energy_above_hull_meV_per_atom": 37, "magnetic_order": "none"}, "notes_on_the_results": {"notes": ["The free electrons' plasma energy is 4.44 eV (4.8 across c and 3.7 along c). The plasmon is given for light polarised across c, where the crystal conducts best. That polarisation's ε₁ first rises through zero at 1.12 eV, but with an ε₂ of 8.8 that is too damped to count as a plasmon. The lowest zero that is sharp, or has little loss, is the plasmon at 13.16 eV.", "Up to 8 eV, the mean ε₂ of the transitions between bands has a local peak of 20 at 3.3 eV. For light polarised across c, the ε₂ of the transitions between bands is already over 1 at 0.3 eV, the lowest energy that is looked at, so no onset is given. A clear window, in which it stays under 1 just above the plasmon, is looked for only where the plasmon lies under 5 eV.", "At 633 nm, depending on the polarisation, it reflects 43% across c and 51% along c, a contrast of 7 points by the unrounded values.", "Between 0.5 and 5 eV, a small sphere of it in water absorbs with its most prominent peak at 1.06 eV, where its cross-section for each volume is 11 μm² per μm³ and ε is −2.8 + 9.0i for the polarisation that absorbs most. By 5 eV that cross-section has risen further, to 43. The sphere's plasmon needs ε₁ near −3.5 and a small ε₂.", "From 3.68 eV to 4.74 eV, ε₁ is negative for one polarisation and positive for another, and that is the widest of several such stretches. But to count as hyperbolic it has to be larger in size than ε₂ in both, and no such range is 0.05 eV wide. Within that stretch it comes nearest at 4.40 eV, where ε is −2.0 + 12i across c and 9.7 + 13i along c."]}, "run_times": {"this_property": ["r²SCAN single point with independent-particle optics (4 atoms, 968 k-points, 484-point k-mesh for the optics, 72 bands, k·p interpolation between the k-points): 43 s on 4 vCPUs (Intel Xeon)."]}}